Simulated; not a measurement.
{"formula": "MgGa2S4", "space_group": "I-4", "property": "electric field gradients and quadrupole couplings", "method": {"name": "r²SCAN", "program": "dft", "known_error": "In our tests on 74 crystals, 83 quadrupole couplings of various elements lay typically 10% from the measured ones, and within 25% four times in five, though small ones can be far off."}, "notes": ["The gradients are for atoms at rest. Vzz is the tensor's principal value of largest size. A coupling is the size of eQVzz/h, for the isotope's tabulated quadrupole moment Q (Stone, IAEA, INDC(NDS)-0833, 2021). A site's number counts its element's sites in the structure's order.", "The remaining notes are on the crystal's structure and ground state.", "The gap in r²SCAN is typically 20 to 30% too narrow, by our tests."], "caution": "Some of these results are doubtful; see the notes after them.", "structure": {"cell": {"a": 5.519, "c": 10.216}, "sites": [["Mg", "2a", 0, 0, 0], ["Ga", "2b", 0, 0, 0.5], ["Ga", "2c", 0, 0.5, 0.25], ["S", "8g", 0.2345, 0.239, 0.3682]], "relaxed_in": "r²SCAN", "starting_structure": "a calculated one from the Alexandria database"}, "values": {"sites": {"Mg": {"Vzz_1e21_V_per_m2": 0.72, "asymmetry": 0.0, "isotope": "25Mg", "quadrupole_coupling_size_MHz": 3.48, "highest_NQR_line_MHz": 1.04}, "Ga1": {"Vzz_1e21_V_per_m2": 0.062, "asymmetry": 0.0, "Vzz_axis": "along c", "isotope": "69Ga", "quadrupole_coupling_size_MHz": 0.258, "highest_NQR_line_MHz": 0.129}, "Ga2": {"Vzz_1e21_V_per_m2": 0.43, "asymmetry": 0.0, "Vzz_axis": "along c", "isotope": "69Ga", "quadrupole_coupling_size_MHz": 1.77, "highest_NQR_line_MHz": 0.886}, "S": {"Vzz_1e21_V_per_m2": -10.0, "asymmetry": 0.81, "isotope": "33S", "quadrupole_coupling_size_MHz": 16.9, "highest_NQR_line_MHz": 9.3}}}, "ground_state": {"method": "r²SCAN", "program": "dft", "energy_above_hull_meV_per_atom": 6, "magnetic_order": "none"}, "notes_on_the_results": {"notes": ["By Löwdin's projections, Ga1's p orbital along the axis of Vzz holds 0.54 electrons, and the two across it 0.57 each on average; Ga2's p orbital along the axis of Vzz holds 0.58 electrons, and the two across it 0.56 each on average. These counts move charge from anions to cations, so they compare only between sites with like neighbours, and to about 0.03 electron. In our tests an imbalance of under 0.2 electron followed the gradient poorly.", "Where the asymmetry is near 1, Vzz's sign and axis say little.", "The remaining notes are on the crystal's structure and ground state.", "The crystal lies 6 meV per atom above another structure of this formula, one from the Materials Project in space group C2/c."]}, "run_times": {"this_property": ["r²SCAN single point with electric field gradients (7 atoms, 245 k-points): 8 s on 4 vCPUs (AMD EPYC).", "r²SCAN single point (7 atoms, 245 k-points): 11 s on 4 vCPUs (AMD EPYC).", "Together these used 76 vCPU-seconds."]}}